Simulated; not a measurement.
{"formula": "CaZn2Si2", "space_group": "I4/mmm", "property": "vacancy", "of": {"defect": "Ca vacancy", "charge": 0}, "method": {"name": "r²SCAN supercell, relaxed in a fixed cell", "program": "dft", "known_error": "In 25 pure metals the vacancy's energy was 0.3 eV from the measured one on average and up to 1.1 eV off; no alloy or metallic compound was checked, and of magnetic compounds only two oxides, whose O vacancies were 0.3 and 0.9 eV too high."}, "notes": ["It is in a supercell of 50 atoms that repeats every 9.4 Å.", "Its cell was run without spin, so no moment was looked for.", "In the compound the chemical potential of Ca is at most its element's, and wherever it is lower, the vacancy costs less by as much."], "caution": "Some of these results are doubtful; see the notes after them.", "values": {"formation_energy_with_its_atom_put_in_its_element_eV": 2.24, "the_same_with_no_atom_moved_eV": 2.34, "element_as": "fcc Ca (space group Fm-3m)", "change_of_net_moment_muB": null}, "structure": {"cell": {"a": 4.204, "c": 10.121}, "sites": [["Ca", "2a", 0, 0, 0], ["Zn", "4d", 0, 0.5, 0.25], ["Si", "4e", 0, 0, 0.3844]], "relaxed_in": "r²SCAN", "starting_structure": "a calculated one from the Materials Project"}, "ground_state": {"method": "r²SCAN", "program": "dft", "energy_above_hull_meV_per_atom": 10, "magnetic_order": "none"}, "notes_on_the_results": {"notes": ["The energy with no atom moved is rough, since it adds the gain by relaxing as found on the relaxation's coarser k-points.", "Relaxing moves the nearest atoms: 8 Si by 0.01 Å inwards on average; 8 Zn by 0.06 Å inwards on average.", "The final run's finer k-points lowered the vacancy's energy by 0.09 eV, which is included. A learned potential (PET-OMat) gave DFT its first guess, and found no other low minimum by pushing the atoms around this vacancy."]}, "run_times": {"this_property": ["The learned potential PET-OMat, relaxations of a supercell with a vacancy (49 atoms, 1 defect position): 27 s on 16 vCPUs (AMD EPYC).", "r²SCAN relaxation in a fixed cell, 2 runs (18 k-points, 5 steps): 24 s (50 atoms) and 26 s (49 atoms) on 16 vCPUs (AMD EPYC).", "r²SCAN single point, 4 runs: from 17 s (49 atoms, 18 k-points) to 2.0 min (50 atoms, 175 k-points) on 16 vCPUs (AMD EPYC), summing to 4.3 min.", "r²SCAN single point (5 atoms, 180 k-points): 9 s on 4 vCPUs (AMD EPYC).", "Together these used 90 vCPU-minutes.", "Its runs, timed or not, include those on the perfect crystal, but not any shared ones behind its element's energy."]}}